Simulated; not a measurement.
{"formula": "Rb2V4O9", "space_group": "P4_2/m", "property": "relaxed structure and formation energy", "method": {"name": "r²SCAN+U (U = 1 eV on V)", "program": "dft", "known_error": "On oxides and halides with a U in our tests, it missed measured formation enthalpies by 0.03 eV per atom and volumes by 1% on average. Its competing phases and elements may have used any of our builds. Put on one zero, their energies agreed within 0.13 meV per atom in nine of ten, but about one magnetic run in fifty ended in another state."}, "notes": ["A learned potential took the relaxation's first steps, and DFT finished it. No distortion of lower symmetry was looked for, except any that an order of spins or orbitals brings, so the crystal may be unstable against one.", "The hull is built from a list of measured and predicted phases of these elements, in the same method. Most of those were relaxed by a learned potential and then loosely by DFT, which in a few left the potential's cell as it was.", "The energies of the metals with a U, and of O₂, F₂ and Cl₂, each have a shift that is fitted to measured formation enthalpies.", "A label such as O1 counts that element's sites, in the structure's order.", "The formation energy is relative to bcc Rb, V's fitted energy and O₂'s fitted energy.", "Our list of phases has no other structure of this formula, so none was compared.", "Its gap is called direct or indirect in the zone of the magnetic cell, which is twice as large as the crystal's primitive cell and folds its bands.", "In our tests on six oxides and oxyhalides of Ti or V with one d electron, the gap in r²SCAN with a U was 0.1 to 0.7 eV too narrow in three, but about 0.8 too wide in the three whose measured gaps are only 0.1 to 0.2 eV.", "r²SCAN+U can choose the wrong magnetic order, or give one to a crystal that really has none.", "A U can give moments to a compound with one d electron that really has none, as it does the metal SrVO₃, and VO₂, whose ions really pair."], "caution": "Some of these results are doubtful; see the notes after them.", "structure": {"cell": {"a": 5.657, "c": 14.894}, "sites": [["Rb", "4j", 0.2465, 0.2692, 0], ["V", "8k", 0.1457, 0.2881, 0.3008], ["O", "2e", 0, 0, 0.25], ["O", "8k", 0.1878, 0.6231, 0.2869], ["O", "8k", 0.2275, 0.7749, 0.0967]], "relaxed_in": "r²SCAN+U (U = 1 eV on V)", "before_relaxation": {"source": "a calculated one from the Materials Project", "space_group": "P4_2/m", "cell": {"a": 5.653, "c": 14.864}, "sites": [["Rb", "4j", 0.2475, 0.2707, 0], ["V", "8k", 0.1507, 0.2859, 0.3004], ["O", "2e", 0, 0, 0.25], ["O", "8k", 0.1841, 0.6223, 0.2888], ["O", "8k", 0.2232, 0.7648, 0.0965]]}}, "values": {"formation_energy_eV_per_atom": -2.467, "energy_above_hull_meV_per_atom": 0, "band_gap_eV": 2.22, "gap_is_direct": true, "least_direct_gap_eV": 2.22, "density_g_per_cm3": 3.61, "volume_Å3_per_atom": 15.89, "magnetic_order": "antiferromagnetic", "kind_of_order_is_decided_in_this_method": false, "net_moment_μB_per_formula_unit": 0.0, "dimensions_of_bonding": 3, "is_polar": false, "nearest_neighbours_Å": {"V–O": 1.63, "Rb–O": 3.05}, "neighbours": {"Rb": "10 O at 3.05 to 3.32 Å", "V": "5 O (1 at 1.63 and 4 at 1.92 to 1.98 Å) [distorted VO₅ square pyramid]", "O1": "4 V at 1.98 Å", "O2": "3 V (1 at 1.92, 1 at 1.93 and 1 at 1.96 Å) and 1 Rb at 3.29 Å", "O3": "1 V at 1.63 Å and 4 Rb at 3.05 to 3.32 Å"}, "shortest_distances_of_other_pairs_Å": {"V–V": 2.91, "Rb–V": 3.79, "Rb–Rb": 3.82}, "lowest_mixture_of_other_formulas": [{"formula": "Rb2V3O8", "space_group": "P4bm", "share_of_atoms": 0.495, "formation_energy_eV_per_atom": -2.46, "structure_is_from": "the Materials Project"}, {"formula": "Rb3V3O8", "space_group": "P-3m1", "share_of_atoms": 0.267, "formation_energy_eV_per_atom": -2.429, "structure_is_by_analogy": true}, {"formula": "V2O3", "space_group": "C2/c", "share_of_atoms": 0.238, "formation_energy_eV_per_atom": -2.517, "structure_is_from": "the Materials Project"}], "energy_above_that_mixture_meV_per_atom": -2}, "notes_on_the_results": {"notes": ["Through its 5 O, V shares edges with 3 V, and corners with 3 V (V–O–V 135 to 141°). That count leaves out Rb.", "The relaxed crystal is itself among the listed phases, one from the Materials Project, and the Materials Project or the COD lists a sample in its space group.", "The magnetic order is undecided, since the lowest states are too close to rank with confidence.", "Occupations of the d shells' natural orbitals, out of 1 for each spin, with U = 1 eV on V: V, majority 0.97, 0.36, 0.30, 0.28, 0.24 and minority 0.31, 0.26, 0.25, 0.23, 0.09.", "The electrons with a U may settle in several states, and this is the lowest that a search found in this cell."]}, "run_times": {"relaxation_and_ground_state": ["The learned potential PET-OMat, first guess at the structure, which DFT may not use (30 atoms): 11 s on 4 vCPUs (Intel Xeon).", "r²SCAN+U single point, 7 runs (30 atoms): from 14 s (18 k-points, light settings) to 33 s (18 k-points, spin-polarised, light settings) on 4 vCPUs (AMD EPYC), summing to 3.2 min.", "r²SCAN+U single point, 31 runs (spin-polarised): from 11 s (30 atoms, 32 k-points, light settings) to 37 s (60 atoms, 75 k-points) on 16 vCPUs (AMD EPYC), summing to 9.8 min.", "r²SCAN+U search for the lowest filling of the orbitals, 2 runs (spin-polarised, light settings): 49 s (60 atoms, 4 k-points) and 61 s (30 atoms, 9 k-points) on 4 vCPUs (AMD EPYC).", "r²SCAN+U relaxation, 4 runs: from 17 s (30 atoms, 18 k-points, 9 steps) to 51 s (60 atoms, 18 k-points, spin-polarised, 6 steps) on 16 vCPUs (AMD EPYC), summing to 2.3 min.", "r²SCAN+U single point with band energies, 2 runs (60 atoms, 75 k-points, spin-polarised): 1.9 min (bands at 53 k-points) and 2.3 min (bands at 64 k-points) on 16 vCPUs (AMD EPYC).", "Together these used 4.7 vCPU-hours."]}}